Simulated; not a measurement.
{"formula": "Bi13O20", "space_group": "I23", "property": "phonon spectrum", "method": {"name": "harmonic phonons by finite displacements in r²SCAN", "program": "The DFT code for the forces and phonopy 4.13 for the interpolation, with our own scripts for the force constants and sums", "known_error": "In our tests of r²SCAN on magnetic insulators, mostly with a U, the highest optical frequency at Γ, without any longitudinal shift, was typically 1% from the measured one and at worst 35% (17 crystals), and the entropy, which lacks the spins' part, up to 22% too low (4)."}, "notes": ["The force constants are from frozen waves at 3 distinct wavevectors, on a superlattice that is at least 17 Å across.", "The LO–TO splitting is from Born charges and ε∞ found by perturbation theory with PBEsol, on the crystal as relaxed in PBEsol, so the longitudinal modes and the highest frequency are less sure than the rest.", "The sums over the modes are given whether or not the crystal survives to each temperature, and leave out anharmonicity, thermal expansion and the spins' part.", "An instability between the calculated wavevectors could be missed, as could a weak one to a uniform strain.", "The Debye temperature is that of a Debye spectrum with the same mean frequency, and can lie far from the usual one, which rests on the sound waves.", "The dispersion's lines are in the reciprocal axes of the conventional cell, and run from Γ up to the wave that doubles the primitive cell. A point with * is interpolated, which is least sure for the lowest branches, and can make a real mode imaginary. At ζ = 0 the longitudinal modes have their shift for that direction. Only the lowest and the highest modes are listed, and … stands for the rest.", "The vibrations are calculated without spin–orbit coupling, which can shift them with such heavy atoms.", "The remaining notes are on the crystal's structure and ground state.", "r²SCAN can choose the wrong magnetic order, or give one to a crystal that really has none."], "caution": "The crystal's structure or ground state is in some doubt; see the notes after the results.", "structure": {"cell": {"a": 10.322}, "sites": [["Bi", "2a", 0, 0, 0], ["Bi", "24f", 0.016, 0.1772, 0.6789], ["O", "8c", 0.1187, 0.1187, 0.1187], ["O", "8c", 0.3133, 0.3133, 0.3133], ["O", "24f", 0.0091, 0.3665, 0.2584]], "relaxed_in": "r²SCAN", "starting_structure": "a calculated one from the Materials Project"}, "values": {"has_imaginary_modes": false, "highest_frequency_cm-1": 649, "optical_frequencies_at_gamma_cm-1": [39, 39, 39, 46, 46, 46, 53, 53, 53, 62, 66, 66, 74, 74, 74, 82, 85, 85, 85, 86, 86, 100, 100, 100, 103, 103, 103, 110, 110, 110, 126, 126, 127, 127, 127, 145, 149, 149, 149, 162, 162, 162, 166, 183, 183, 194, 194, 194, 213, 213, 213, 239, 240, 240, 240, 259, 259, 259, 271, 271, 284, 284, 284, 313, 346, 346, 346, 352, 352, 364, 364, 364, 419, 419, 419, 431, 431, 447, 447, 447, 477, 477, 477, 516, 522, 522, 522, 546, 566, 566, 566, 609, 609, 609, 623, 623], "frequencies_at_zone_boundary_cm-1": {"H": [28, 28, 28, 41, 41, 41, 47, 47, 47, 48, 48, 64, 64, 64, 70, 70, 70, 81, 81, 81, 87, 88, 88, 99, 99, 99, 101, 101, 101, 106, 114, 114, 114, 116, 116, 123, 123, 123, 139, 139, 139, 140, 152, 152, 152, 178, 187, 187, 197, 197, 197, 212, 212, 212, 232, 232, 247, 247, 247, 274, 274, 274, 320, 320, 320, 328, 330, 330, 337, 337, 337, 352, 352, 352, 378, 419, 419, 419, 425, 425, 425, 470, 470, 470, 477, 477, 516, 547, 547, 547, 552, 552, 552, 603, 603, 603, 603, 603, 649], "N": [33, 34, 38, 40, 42, 46, 50, 50, 51, 54, 54, 57, 57, 62, 63, 65, 68, 68, 78, 79, 80, 83, 90, 94, 96, 103, 104, 106, 107, 107, 109, 118, 118, 120, 123, 129, 130, 135, 136, 147, 147, 152, 154, 162, 174, 182, 182, 184, 199, 201, 205, 208, 217, 220, 226, 231, 241, 242, 246, 259, 260, 278, 287, 296, 300, 308, 322, 330, 338, 345, 351, 357, 365, 367, 375, 419, 421, 424, 431, 439, 443, 450, 457, 469, 483, 486, 516, 529, 532, 554, 555, 566, 584, 589, 600, 603, 607, 625, 628]}, "dispersion_cm-1": {"(ζ, 0, 0)": {"ζ = 0": [0, 0, 0, 39, 39, 45, 46, 46, 51, 53, 53, 54, 62, 66, 66, 74, 74, 74, 82, 85, 85, 85, 86, 86, "…", 566, 566, 588, 609, 609, 614, 623, 623], "ζ = 1/2*": [19, 22, 31, 39, 41, 46, 48, 49, 50, 51, 54, 57, 59, 60, 63, "…", 598, 607, 609, 615, 638], "ζ = 1": [28, 28, 28, 41, 41, 41, 47, 47, 47, 48, 48, 64, 64, 64, 70, 70, 70, 81, 81, 81, 87, 88, 88, 99, 99, 99, 101, 101, 101, 106, 114, 114, 114, 116, 116, 123, 123, 123, "…", 547, 547, 547, 552, 552, 552, 603, 603, 603, 603, 603, 649]}, "(ζ, ζ, 0)": {"ζ = 0": [0, 0, 0, 39, 39, 45, 46, 46, 51, 53, 53, 54, 62, 66, 66, 74, 74, 74, 82, 85, 85, 85, 86, 86, "…", 566, 566, 588, 609, 609, 614, 623, 623], "ζ = 1/4*": [16, 24, 31, 35, 41, 45, 47, 50, 51, 53, 55, 56, 59, 62, 63, "…", 601, 608, 612, 624, 626], "ζ = 1/2": [33, 34, 38, 40, 42, 46, 50, 50, 51, 54, 54, 57, 57, 62, 63, "…", 600, 603, 607, 625, 628]}, "(ζ, ζ, ζ)": {"ζ = 0": [0, 0, 0, 39, 39, 45, 46, 46, 51, 53, 53, 54, 62, 66, 66, 74, 74, 74, 82, 85, 85, 85, 86, 86, "…", 566, 566, 588, 609, 609, 614, 623, 623], "ζ = 1/2*": [34, 36, 36, 36, 42, 48, 48, 48, 53, 58, 58, 58, 62, 62, 62, 62, 65, 75, 75, 75, 81, 81, 81, 98, 98, 98, 104, 110, 110, 110, 116, "…", 546, 546, 546, 585, 588, 595, 595, 595, 618, 618, 618], "ζ = 1": [28, 28, 28, 41, 41, 41, 47, 47, 47, 48, 48, 64, 64, 64, 70, 70, 70, 81, 81, 81, 87, 88, 88, 99, 99, 99, 101, 101, 101, 106, 114, 114, 114, 116, 116, 123, 123, 123, "…", 547, 547, 547, 552, 552, 552, 603, 603, 603, 603, 603, 649]}}, "density_of_states": {"bin_width_cm-1": 40, "percent_of_modes": [4, 16, 14, 10, 7, 6, 6, 4, 6, 3, 5, 4, 3, 4, 4, 4, 0]}, "mean_frequency_cm-1": 249, "mean_frequency_by_element_cm-1": {"Bi": 103, "O": 343}, "debye_temperature_of_the_mean_frequency_K": 477, "widest_gap_cm-1": 37, "branch_groups": [{"branches": 75, "range_cm-1": [0, 378], "kinetic_energy_percent": {"Bi": 51, "O": 49}}, {"branches": 11, "range_cm-1": [415, 491], "kinetic_energy_percent": {"O": 95}}, {"branches": 13, "range_cm-1": [516, 649], "kinetic_energy_percent": {"O": 96}}], "zero_point_energy_meV_per_atom": 46.3, "vibrational_free_energy_meV_per_atom": {"50 K": 45, "100 K": 41, "200 K": 23, "298 K": -3, "600 K": -125, "1000 K": -345}, "vibrational_entropy_J_per_K_mol_atoms": {"50 K": 4.7, "100 K": 11.4, "200 K": 22.2, "298 K": 30.2, "600 K": 46.2, "1000 K": 58.6}, "isochoric_heat_capacity_J_per_K_mol_atoms": {"50 K": 7.1, "100 K": 12.5, "200 K": 18.6, "298 K": 21.4, "600 K": 23.9, "1000 K": 24.5}, "isochoric_specific_heat_at_298_K_J_per_g_K": 0.232, "mean_on_site_force_constant_N_per_m": {"Bi": 222, "O": 135}, "rms_displacement_along_one_axis_at_298_K_Å": {"Bi": 0.099, "O": 0.12}, "rms_displacement_along_one_axis_at_0_K_Å": {"Bi": 0.034, "O": 0.065}}, "ground_state": {"method": "r²SCAN", "program": "dft", "energy_above_hull_meV_per_atom": 24, "magnetic_order": "ferromagnetic", "kind_of_order_is_decided_in_this_method": false}, "notes_on_the_results": {"notes": ["The optical frequencies at Γ are without the shift of the longitudinal modes, which takes none above the highest.", "The zone's boundary is listed only where a wave doubles the cell. The softest mode there has 89% of its kinetic energy on Bi and 11% on O. O moves furthest.", "The forces are those of its calculated ferromagnetic order at 0 K.", "The remaining notes are on the crystal's structure and ground state.", "The magnetic order is undecided, since the lowest states are too close to rank with confidence.", "The gap depends on the order: in r²SCAN and on the same k-points, another state, with opposed spins and no net moment, has a gap that is 0.06 eV wider.", "Where a spin is spread over several atoms, as here, the gap in r²SCAN was typically about half of HSE06's in our tests."]}, "run_times": {"this_property": ["r²SCAN single point, 78 runs (spin-polarised): from 51 s (33 atoms, 128 k-points) to 9.6 min (66 atoms, 64 k-points) on 16 vCPUs (AMD EPYC), summing to 8.2 h.", "PBEsol single point (33 atoms, 3×3×3 k-mesh, spin-polarised): 26 s on 4 vCPUs (AMD EPYC).", "PBEsol single point (33 atoms, 5×5×5 k-mesh, spin-polarised): 20 s on 16 vCPUs (AMD EPYC).", "PBEsol relaxation (33 atoms, 32 k-points, spin-polarised, 7 steps): 28 s on 16 vCPUs (AMD EPYC).", "PBEsol single point with band energies, 2 runs (33 atoms, 5×5×5 k-mesh, spin-polarised): 20 s (bands at 4 k-points) and 34 s (bands at 22 k-points) on 16 vCPUs (AMD EPYC).", "PBEsol DFPT permittivity and Born charges with their ground state (33 atoms, 5×5×5 k-mesh, further k-points of its own for the field's response, spin-polarised): 2.0 min on 16 vCPUs (AMD EPYC).", "phonopy, phonon spectrum and thermal properties from given force constants (33 atoms): 4 s on 4 vCPUs (AMD EPYC).", "phonopy, phonon density of states from given force constants (33 atoms): 2 s on 4 vCPUs (AMD EPYC).", "phonopy, phonon dispersion from given force constants (33 atoms): 2 s on 4 vCPUs (AMD EPYC).", "Together these used 132 vCPU-hours."]}}